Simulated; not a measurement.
{"formula": "NaInGaI3", "space_group": "P2_1/m", "property": "orbital make-up of the electronic states", "method": {"name": "r²SCAN+rVV10, with Löwdin's projections of the states", "program": "our DFT code", "known_error": "In our tests on 61 crystals, our DFT code and VASP agreed within 0.05 eV on a centre and 1 point on a share nine times in ten, but another choice of orbitals often changes a share by 10 to 60% of itself, and typically moves a centre by 0.1 eV, or by 0.3 for an early metal's d and 0.7 for a metal's p."}, "notes": ["Our DFT code projects the states on free atoms' orbitals, made orthogonal by Löwdin's method, and our own script averages over energy, so counts and shares are approximate.", "A shell's centre is the mean energy of the middle 80% of its filled states, over all its element's atoms, and its marks are the means around their 10% and 90% points. Its count includes its share of the bonds, so a formally empty shell has one too.", "Energies are from the valence-band top, and states are counted down to −17 eV. A shell may have gaps between its marks, so its centre is a mean and needn't be a level. Weight in a distant band can pull a mark far out, and the centre too.", "The shares of the highest filled and the lowest empty state are means over any states that are degenerate with them. Those within 0.3 eV can differ, since a flatter band nearby can outweigh that state.", "The rest of the states lies in shells that aren't named, such as most elements' outer s, or in no orbital, as between the atoms. Most metals' empty p shells aren't projected on, so their neighbours' counts and shares take in part of that weight.", "These states are calculated without spin–orbit coupling, which would split I 5p and In 5p.", "The remaining notes are on the crystal's structure and ground state.", "The gap of a halide in r²SCAN+rVV10 is typically 25 to 35% too narrow, by our tests."], "values": {"filled_shells": {"In 5s": {"electrons_per_atom": 1.9, "centre_eV": -3.39, "lower_mark_eV": -5.5, "upper_mark_eV": -0.9}, "In 5p": {"electrons_per_atom": 1.0, "centre_eV": null, "lower_mark_eV": null, "upper_mark_eV": -1.9}, "Ga 4s": {"electrons_per_atom": 1.5, "centre_eV": -4.93, "lower_mark_eV": -7.7, "upper_mark_eV": -0.8}, "Ga 4p": {"electrons_per_atom": 1.5, "centre_eV": null, "lower_mark_eV": null, "upper_mark_eV": -1.5}, "I 5p": {"electrons_per_atom": 5.3, "centre_eV": -2.62, "lower_mark_eV": -4.3, "upper_mark_eV": -1.5}}, "shares_within_0.3_eV_of_the_valence_band_top_percent": {"I 5p": 40, "Ga 4s": 31, "In 5s": 17, "Ga 4p": 6, "In 5p": 3, "the rest": 4}, "shares_within_0.3_eV_of_the_conduction_band_bottom_percent": {"Ga 4p": 62, "I 5p": 17, "In 5p": 11, "Ga 4s": 2, "In 5s": 1, "the rest": 8}, "shares_of_the_highest_filled_state_percent": {"I 5p": 40, "Ga 4s": 32, "In 5s": 20, "In 5p": 3, "Ga 4p": 2, "the rest": 4}, "shares_of_the_lowest_empty_state_percent": {"Ga 4p": 68, "I 5p": 15, "In 5p": 8, "In 5s": 1, "the rest": 8}}, "structure": {"cell": {"a": 8.791, "b": 4.429, "c": 11.335, "beta": 103.42}, "sites": [["Na", "2e", 0.1534, 0.25, 0.1519], ["In", "2e", 0.7548, 0.25, 0.299], ["Ga", "2e", 0.5967, 0.25, 0.5355], ["I", "2e", 0.1187, 0.25, 0.8737], ["I", "2e", 0.1557, 0.25, 0.4306], ["I", "2e", 0.5794, 0.25, 0.7816]], "relaxed_in": "r²SCAN+rVV10", "starting_structure": "a calculated one from the Alexandria database"}, "ground_state": {"method": "r²SCAN+rVV10", "program": "our DFT code", "energy_above_hull_meV_per_atom": 67, "magnetic_order": "none"}, "notes_on_the_results": {"notes": ["Part of In 5p lies far down, among the s bands, which pull its lower mark down to −12.8 eV, and can pull its centre too, which comes out at −4.50 eV, so neither is given as a value.", "Part of Ga 4p lies far down, among the s bands, which pull its lower mark down to −11.8 eV, and can pull its centre too, which comes out at −4.34 eV, so neither is given as a value."]}, "run_times": {"this_property": ["Our DFT code, r²SCAN+rVV10 single point with density of states (12 atoms, 54 k-points, 455-point k-mesh for the density of states): 74 s on 16 vCPUs (Intel Xeon)."]}}